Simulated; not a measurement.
{"formula": "Co4NiIr3", "space_group": "C2/m", "property": "magnetic moments under pressure", "method": {"name": "r²SCAN, from cells of slightly less and more volume with the shape and atoms relaxed, at 0 K", "program": "dft", "known_error": "In our tests of r²SCAN on three strongly magnetic metals, the net moment's fall with pressure was within 12% of the measured one in two of them, but three times too small in YFe₂, and in 29 crystals whose d ln m/d ln V was 1 or more, another meta-GGA found no magnetic order in half, and typically differed by a factor of two in the rest."}, "notes": ["The values leave out spin–orbit coupling.", "The remaining notes are on the crystal's structure and ground state.", "r²SCAN puts the magnetic metals Cr, Fe and Co too low in energy beside many of their compounds, so one that has been made can seem unstable, most of all where that element is among its competing phases.", "The magnetic orders were compared without spin–orbit coupling, which is strong on Ir, and can change which is lowest.", "r²SCAN can give a metal moments that are too large, or that the real one lacks, and can choose the wrong order."], "values": {"log_moment_slope_with_log_volume": 0.79, "hydrostatic_bulk_modulus_GPa": 235}, "structure": {"cell": {"a": 8.146, "b": 3.709, "c": 7.379, "beta": 116.89}, "sites": [["Co", "4i", 0.2484, 0, 0.3701], ["Co", "4i", 0.2505, 0, 0.8775], ["Ni", "2a", 0, 0, 0], ["Ir", "2c", 0, 0, 0.5], ["Ir", "4i", 0.4996, 0, 0.2398]], "relaxed_in": "r²SCAN", "starting_structure": "a calculated one from the Alexandria database"}, "ground_state": {"method": "r²SCAN", "program": "dft", "energy_above_hull_meV_per_atom": 67, "magnetic_order": "ferromagnetic"}, "notes_on_the_results": {"notes": ["With 2% less and more volume (steps of 0.02 in ln V), and the shape and atoms relaxed, in the same magnetic order, the pressure changes by +4.84 and −4.56 GPa, which is a bulk modulus of 235 GPa. Each 1% of volume changes a by 0.33%, b by 0.31% and c by 0.35%, and the angles too.", "The integral of the spin density's size, which is 1.56 μB per atom, changes by −1.75% when squeezed and by +1.42% when stretched, so d ln m/d ln V is 0.79. The net moment changes by −0.209 and +0.163 μB per formula unit."]}, "run_times": {"this_property": ["r²SCAN relaxation in a fixed cell, 9 runs (8 atoms, 882 k-points, spin-polarised): from 27 s (3 steps) to 97 s (4 steps) on 16 vCPUs, summing to 7.8 min."]}}